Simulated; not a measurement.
{"title": "On fluorinated bixbyite In₂O₃(111), with 3.4 F per nm², one In atom takes 3 Br in exchange for the surface's halide", "sort": "ligand exchange", "process": "A model of a step in thermal atomic layer etching. Materials and reagents are varied systematically, so this pair needn't be a known or workable etch.", "surface": "fluorinated bixbyite In₂O₃(111), with 3.4 F per nm². The reacting atom is one of the top In atoms, chosen for its bonds to F. It starts with 3 O and 3 F as neighbours, of which no F is terminal.", "notation": "Each energy is that of its equation's right side less the left, so it's negative where energy is released. What isn't in square brackets is a gas.", "series": [{"series": "On fluorides and fluorinated surfaces, a metal atom takes 3 Br in exchange for the surface's halide", "what_changes": "the surface", "here": "fluorinated bixbyite In₂O₃(111), with 3.4 F per nm²"}, {"series": "On fluorinated bixbyite In₂O₃(111), with 3.4 F per nm², one In atom takes 3 of an anionic ligand in exchange for the surface's halide", "what_changes": "the ligand", "here": "Br"}, {"series": "On fluorinated bixbyite In₂O₃(111), with 3.4 F per nm², one In atom takes one Br after another", "what_changes": "their number", "here": 3}, {"series": "On fluorides and fluorinated surfaces, a metal atom takes as many Br as its valence", "what_changes": "the surface", "here": "fluorinated bixbyite In₂O₃(111), with 3.4 F per nm²"}], "method": {"slab": "The slab was cut from the bulk crystal, with 3 trilayers, of which the lowest is held. Some of the top layer's O were each exchanged for two F, at places that were sought with the learned potential PET-MAD and ranked in r²SCAN+rVV10. Its back has the same ending, which is held too. For this record DFT relaxed all but the 43 held atoms of the slab's 126 (In₄₈O₆₆F₁₂), in a periodic cell of 14.32 by 14.32 Å at 120° (1.78 nm²) that is 27.5 Å high.", "dft": "Plane-wave PAW DFT in our DFT code, with a cutoff of 570 eV (around which the plane waves fade out), a 2×2 mesh of k-points shifted from Γ by 0.5 and 0.5 of a step, Gaussian smearing of 0.02 eV and a dipole correction. Each gas is one molecule in a box, at the same cutoff. Structures were converged on r²SCAN+rVV10's own forces, to 0.03 eV/Å unless a doubt says otherwise, by our optimiser, in which a learned potential only chooses the next point. Each energy is then a single point with a search for lower electronic states, magnetic ones included. The values in HSE06-D3(BJ), rev-vdW-DF2, RPBE and ωB97M-V are such single points on r²SCAN+rVV10's structures, and not those methods' own minima or saddles. RPBE has no dispersion term, so can put a state that dispersion binds, as it does a large adsorbed molecule, far too high.", "search": "Each changed surface was searched with the potential PET-MAD-S 1.6, learned from r²SCAN without spin, with D3(BJ) added, in 432 to 576 relaxations from random starts, short hot dynamics, ligands placed anew and hops of anions. Only forms in which every ligand is whole and bonded to the reacting atom, and no other metal atom has moved by over 1.6 Å, were counted. Those counts include a deeper search, from new starts and with more moves of anions, for the surface with 2 Br on its In atom and 2 F fewer, the surface with 3 Br on its In atom and 3 F fewer and the surface without its In atom and 3 F. The vacancy was also searched without the limit on moves, which gained 0.1 eV at most. Molecules' shapes and spins were searched with the learned potential OrbMol-v2. DFT relaxed the lowest one or few of each, and its own lowest is given. A lower form may exist."}, "known_errors": ["This sort missed our check against the temperatures at which chlorosilanes and TiCl₄ begin to etch fluoride powders, which tests only an order. Over 17 cases, the energy of an atom's whole removal from one flat face in r²SCAN+rVV10 put 28 of 38 like pairs (74%) in the measured order, where the mark was 75% and chance gives 50%. Those cases rest on seven slabs, and no other ligand or sort of surface was tested.", "A search with twice the effort and another seed led DFT to a form of one of the changed surfaces over 0.1 eV lower in 11 of 46 repeated cases (by up to 1.33 eV). Those repeats were made without any deeper search. On halides, slabs with 1.5 to 2.1 times the atoms changed 12 cases' energies by 0.076 eV on average (2.1% of their mean size), and by at most 0.22. VASP, on the same structures and where it found the same total moments, changed 26 cases' energies by 0.035 eV on average (1.3% of their mean size), and by at most 0.18. A finer k-mesh changed 24 cases' energies by 0.007 eV on average (0.2% of their mean size), and by at most 0.08.", "With two or more ligands on the atom, one search alone can miss a far lower form. ", "Molecules and crystals passed our check of the changes between like cases, against measured or tabulated enthalpies, which include the vibrations that these energies lack. r²SCAN+rVV10's mean errors, with their shares of the enthalpies' mean size, were 0.17 eV (5%) for 19 sublimations of halides, 0.10 eV (9%) for 13 gaseous dimers and adducts, 0.31 eV (33%) for 9 gas reactions that each exchange two to four F for Cl (half of it from InF₃ alone) and 0.33 eV (35%) for 4 reactions that form gaseous acetylacetonates. In the first two groups its values mostly lie above the enthalpies. On r²SCAN+rVV10's structures the four shares were 4, 8, 50 and 52% in HSE06-D3(BJ); 11, 10, 39 and 46% in rev-vdW-DF2; 43, 42, 41 and 53% in RPBE; 4, 5, 35 and 24% in ωB97M-V.", "Energies are electronic ones, extrapolated to no smearing, with no zero-point, thermal or entropy terms and no spin–orbit coupling. They hold for this slab and coverage, and the slab's size wasn't varied for this case.", "These are differences between minima. No barrier was calculated, nor any decomposition of the ligands, and each gas is the one written molecule, though some would condense or form larger ones."], "values": [{"quantity": "energy to take up the last ligand from its acid", "definition": "[the surface with 2 Br on its In atom and 2 F fewer] + HBr → [the surface with 3 Br on its In atom and 3 F fewer] + HF", "eV": {"r²SCAN+rVV10": -0.39, "HSE06-D3(BJ)": -0.68, "rev-vdW-DF2": -0.38, "RPBE": -0.15, "ωB97M-V": -0.45}, "agreement": "The 4 methods with dispersion agree on the sign, and span 0.30 eV, or 77% of r²SCAN+rVV10's value. RPBE, without dispersion, has the same sign as r²SCAN+rVV10."}, {"quantity": "energy for the atom to leave with its ligands", "definition": "[the surface with 3 Br on its In atom and 3 F fewer] → [the surface without its In atom and 3 F] + InBr₃", "eV": {"r²SCAN+rVV10": 5.54, "HSE06-D3(BJ)": 5.57, "rev-vdW-DF2": 4.48, "RPBE": 2.21, "ωB97M-V": 5.66}, "agreement": "The 4 methods with dispersion agree on the sign, and span 1.18 eV, or 21% of r²SCAN+rVV10's value. RPBE, without dispersion, has the same sign as r²SCAN+rVV10."}, {"quantity": "energy for the atom to leave as its plain halide", "definition": "[the starting surface] → [the surface without its In atom and 3 F] + InF₃", "eV": {"r²SCAN+rVV10": 6.65, "HSE06-D3(BJ)": 6.17, "rev-vdW-DF2": 5.54, "RPBE": 3.88, "ωB97M-V": 6.68}, "agreement": "The 4 methods with dispersion agree on the sign, and span 1.14 eV, or 17% of r²SCAN+rVV10's value. RPBE, without dispersion, has the same sign as r²SCAN+rVV10."}, {"quantity": "energy of the whole removal from this site", "definition": "[the starting surface] + 3 HBr → [the surface without its In atom and 3 F] + InBr₃ + 3 HF", "eV": {"r²SCAN+rVV10": 4.15, "HSE06-D3(BJ)": 3.36, "rev-vdW-DF2": 3.14, "RPBE": 1.56, "ωB97M-V": 4.12}, "agreement": "The 4 methods with dispersion agree on the sign, and span 1.01 eV, or 24% of r²SCAN+rVV10's value. RPBE, without dispersion, has the same sign as r²SCAN+rVV10."}, {"quantity": "dimerisation energy of the product", "definition": "2 InBr₃ → (InBr₃)₂", "eV": {"r²SCAN+rVV10": -1.27, "HSE06-D3(BJ)": -1.22, "rev-vdW-DF2": -1.05, "RPBE": -0.63, "ωB97M-V": -1.19}, "agreement": "The 4 methods with dispersion agree on the sign, and span 0.22 eV, or 17% of r²SCAN+rVV10's value. RPBE, without dispersion, has the same sign as r²SCAN+rVV10."}, {"quantity": "energy to take up the last ligand from another reagent", "definition": "[the surface with 2 Br on its In atom and 2 F fewer] + SiBr₄ → [the surface with 3 Br on its In atom and 3 F fewer] + SiFBr₃", "eV": {"r²SCAN+rVV10": -0.94, "HSE06-D3(BJ)": -1.08, "rev-vdW-DF2": -0.86, "RPBE": -0.6, "ωB97M-V": -0.98}, "agreement": "The 4 methods with dispersion agree on the sign, and span 0.22 eV, or 23% of r²SCAN+rVV10's value. RPBE, without dispersion, has the same sign as r²SCAN+rVV10."}, {"quantity": "energy of the whole removal from this site by that reagent", "definition": "[the starting surface] + 3 SiBr₄ → [the surface without its In atom and 3 F] + InBr₃ + 3 SiFBr₃", "eV": {"r²SCAN+rVV10": 2.5, "HSE06-D3(BJ)": 2.15, "rev-vdW-DF2": 1.7, "RPBE": 0.19, "ωB97M-V": 2.52}, "agreement": "The 4 methods with dispersion agree on the sign, and span 0.82 eV, or 33% of r²SCAN+rVV10's value. RPBE, without dispersion, has the same sign as r²SCAN+rVV10."}], "notes": ["In the search for the surface with 2 Br on its In atom and 2 F fewer, the learned potential met a form 0.66 eV below its own lowest, in which a ligand was no longer bonded to the reacting atom, and which DFT didn't calculate. That form was passed over, so the state may be metastable.", "In the search for the surface with 3 Br on its In atom and 3 F fewer, the learned potential met a form 0.80 eV below its own lowest, in which a ligand was no longer bonded to the reacting atom, and which DFT didn't calculate. That form was passed over, so the state may be metastable."], "states": {"about": "All of these are r²SCAN+rVV10's, unless a key names another method. An atom's number is its place in the cell, and a bonded neighbour is any atom within about 1.3 times the sum of the covalent radii. A slab's gap and edges are those of the whole thin slab at its k-points, surface states and underside included, so they aren't the material's own. Those points omit Γ, so they can overstate even the slab's gap, and serve only to compare states. Where a molecule has no bound empty level, its LUMO is a state of its box. The dipole is the whole cell's, and is positive where its positive end is on top. Numbers differ from state to state. Positions are those of the reacting atom, its ligands and their bonded neighbours, or of the atoms around a vacancy, with the vacuum along +z.", "each": [{"state": "the starting surface", "formula": "In₄₈O₆₆F₁₂", "bonded_neighbours_Å": {"In102": "O85 2.11, O86 2.11, O84 2.11, F122 2.22, F123 2.22, F121 2.22"}, "bonds_that_tie_it_to_the_surface_Å": {"In102": [2.11, 2.11, 2.11, 2.22, 2.22, 2.22]}, "bader_charges_e": {"In102": 2.03}, "gap_eV": {"r²SCAN+rVV10": 1.99, "HSE06-D3(BJ)": 2.96}, "band_edges_from_the_vacuum_eV": {"r²SCAN+rVV10": {"highest_filled": -7.25, "lowest_empty": -5.26}, "HSE06-D3(BJ)": {"highest_filled": -7.94, "lowest_empty": -4.98}}, "dipole_e_Å": 0.04, "positions_Å": "O84 15.99 0.97 12.30; O85 14.33 -1.93 12.30; O86 12.65 0.96 12.30; In102 14.32 0.00 13.16; F121 14.38 1.89 14.32; F122 12.66 -0.89 14.32; F123 15.92 -0.99 14.32"}, {"state": "the surface with 2 Br on its In atom and 2 F fewer", "formula": "In₄₈O₆₆Br₂F₁₀", "other_starts_relaxed_by_dft_lie_higher_by_eV": [0.0], "bonded_neighbours_Å": {"In102": "O84 2.10, O85 2.10, O86 2.11, F121 2.24, Br126 2.82, Br125 2.83"}, "bonds_that_tie_it_to_the_surface_Å": {"In102": [2.1, 2.1, 2.11, 2.24]}, "ligands'_bonds_to_metal_atoms_Å": ["Br: Br125–In101 2.85, Br125–In102 2.83, Br125–In111 2.75", "Br: Br126–In100 2.94, Br126–In102 2.82, Br126–In109 2.69"], "rise_from_its_starting_place_Å": 0.05, "bader_charges_e": {"In102": 1.86, "Br125": -0.54, "Br126": -0.54, "sum over the ligands": -1.08}, "gap_eV": {"r²SCAN+rVV10": 2.04, "HSE06-D3(BJ)": 3.0}, "dipole_e_Å": 0.08}, {"state": "the surface with 3 Br on its In atom and 3 F fewer", "formula": "In₄₈O₆₆Br₃F₉", "other_starts_relaxed_by_dft_lie_higher_by_eV": [0.0], "bonded_neighbours_Å": {"In102": "O86 2.10, O85 2.10, O84 2.10, Br124 2.86, Br126 2.86, Br125 2.86"}, "bonds_that_tie_it_to_the_surface_Å": {"In102": [2.1, 2.1, 2.1]}, "ligands'_bonds_to_metal_atoms_Å": ["Br: Br124–In101 2.87, Br124–In102 2.86, Br124–In111 2.71", "Br: Br125–In100 2.87, Br125–In102 2.86, Br125–In109 2.71", "Br: Br126–In99 2.87, Br126–In102 2.86, Br126–In110 2.71"], "rise_from_its_starting_place_Å": 0.08, "bader_charges_e": {"In102": 1.79, "Br124": -0.54, "Br125": -0.54, "Br126": -0.54, "sum over the ligands": -1.62}, "gap_eV": {"r²SCAN+rVV10": 2.06, "HSE06-D3(BJ)": 3.02}, "band_edges_from_the_vacuum_eV": {"r²SCAN+rVV10": {"highest_filled": -7.21, "lowest_empty": -5.15}, "HSE06-D3(BJ)": {"highest_filled": -7.9, "lowest_empty": -4.88}}, "dipole_e_Å": 0.09, "positions_Å": "O84 15.97 0.96 12.37; O85 14.33 -1.91 12.37; O86 12.67 0.94 12.37; In99 17.87 -0.03 13.11; In100 12.57 3.09 13.11; In101 12.52 -3.06 13.11; In102 14.32 0.00 13.24; In109 16.27 2.98 13.48; In110 15.93 -3.18 13.48; In111 10.76 0.19 13.48; Br124 12.48 -1.06 15.16; Br125 14.33 2.12 15.16; Br126 16.16 -1.07 15.16"}, {"state": "HBr", "formula": "HBr", "bonded_neighbours_Å": {"H1": "Br2 1.42"}, "bader_charges_e": {"H1": 0.13, "Br2": -0.13}}, {"state": "HF", "formula": "HF", "bonded_neighbours_Å": {"H1": "F2 0.92"}, "bader_charges_e": {"H1": 0.72, "F2": -0.72}}, {"state": "the surface without its In atom and 3 F", "formula": "In₄₇O₆₆F₉", "other_starts_relaxed_by_dft_lie_higher_by_eV": [0.38, 0.4, 0.47], "bonded_neighbours_Å": {"O86": "In110 2.06, In61 2.08, In100 2.13", "O85": "In109 2.06, In59 2.08, In101 2.13", "O84": "In108 2.06, In60 2.08, In99 2.13", "F120": "In110 2.12, In101 2.21", "F121": "In109 2.12, In99 2.21", "In110": "O86 2.06, O92 2.15, O89 2.15, O117 2.16, F120 2.12", "In109": "O85 2.06, O91 2.15, O88 2.15, O119 2.16, F121 2.12", "In108": "O84 2.06, O90 2.15, O87 2.15, O118 2.16, F122 2.12"}, "gap_eV": {"r²SCAN+rVV10": 1.71, "HSE06-D3(BJ)": 2.71}, "dipole_e_Å": 0.43, "positions_Å": "O84 16.06 0.93 12.23; O85 14.26 -1.97 12.23; O86 12.65 1.04 12.23; In108 16.14 2.71 13.27; In109 15.75 -2.93 13.27; In110 11.07 0.22 13.27; F120 12.13 -1.15 14.48; F121 16.41 -1.32 14.48"}, {"state": "InBr₃", "formula": "InBr₃", "bonded_neighbours_Å": {"In1": "Br3 2.44, Br4 2.44, Br2 2.44"}, "bader_charges_e": {"In1": 1.41, "Br2": -0.47, "Br3": -0.47, "Br4": -0.47}, "homo_lumo_gap_eV": {"r²SCAN+rVV10": 4.13, "HSE06-D3(BJ)": 4.93}, "positions_Å": "In1 8.20 8.27 8.62; Br2 9.19 8.83 6.46; Br3 6.82 6.28 8.85; Br4 8.60 9.71 10.55"}, {"state": "InF₃", "formula": "InF₃", "bonded_neighbours_Å": {"In1": "F4 1.92, F3 1.92, F2 1.92"}, "bader_charges_e": {"In1": 2.05, "F4": -0.68}}, {"state": "(InBr₃)₂", "formula": "In₂Br₆", "bonded_neighbours_Å": {"In1": "Br3 2.44, Br4 2.44, Br2 2.65, Br8 2.65", "In5": "Br7 2.44, Br6 2.44, Br8 2.65, Br2 2.65"}, "bader_charges_e": {"In1": 1.45, "In5": 1.45, "Br8": -0.49}}, {"state": "SiBr₄", "formula": "SiBr₄", "bonded_neighbours_Å": {"Si1": "Br4 2.19, Br3 2.19, Br5 2.19, Br2 2.19"}, "bader_charges_e": {"Si1": 2.72, "Br5": -0.68}}, {"state": "SiFBr₃", "formula": "SiBr₃F", "bonded_neighbours_Å": {"Si1": "F2 1.58, Br3 2.18, Br4 2.18, Br5 2.18"}, "bader_charges_e": {"Si1": 2.94, "F2": -0.86, "Br5": -0.69}}]}, "run_times": ["r²SCAN+rVV10 relaxation in our DFT code, with the learned potential PET-MAD choosing the steps, 13 runs (122 to 126 atoms): 87 to 196 s each on 16 vCPUs (AMD EPYC, Intel Xeon).", "r²SCAN+rVV10 single point in our DFT code, with a search for lower electronic states, 13 runs (122 to 126 atoms): 194 to 321 s each on 16 vCPUs (AMD EPYC).", "search for low forms with the learned potential PET-MAD and D3(BJ), 9 runs (122 to 126 atoms): 813 to 3,901 s each on 16 vCPUs (AMD EPYC, Intel Xeon).", "search for low forms with the learned potential PET-MAD and D3(BJ) (126 atoms): 1,986 s on 32 vCPUs (AMD EPYC).", "rev-vdW-DF2 single point in our DFT code, with a search for lower electronic states, 5 runs (122 to 126 atoms): 163 to 242 s each on 16 vCPUs (AMD EPYC, Intel Xeon).", "RPBE single point in our DFT code, with a search for lower electronic states, 5 runs (122 to 126 atoms): 132 to 189 s each on 16 vCPUs (AMD EPYC).", "HSE06-D3(BJ) single point in our DFT code, with a search for lower electronic states, 4 runs (122 to 126 atoms): 29 to 31 s each on one H200.", "ωB97M-V single point in our DFT code, with a search for lower electronic states, 4 runs (122 to 126 atoms): 98 to 112 s each on one H200.", "search for a molecule's low forms with the learned potential OrbMol-v2, 7 runs (2 to 7 atoms): 7 to 20 s each on 8 vCPUs (AMD EPYC, Intel Xeon).", "r²SCAN+rVV10 relaxation of a molecule in our DFT code, with the learned potential OrbMol-v2 choosing the steps, 7 runs (2 to 8 atoms): 12 to 41 s each on 16 vCPUs (AMD EPYC, Intel Xeon).", "r²SCAN+rVV10 single point of a molecule in our DFT code, with a search for lower electronic states, 6 runs (2 to 5 atoms): 32 to 62 s each on 8 vCPUs (AMD EPYC, Intel Xeon).", "rev-vdW-DF2 single point of a molecule in our DFT code, with a search for lower electronic states, 6 runs (2 to 5 atoms): 18 to 32 s each on 8 vCPUs (AMD EPYC).", "RPBE single point of a molecule in our DFT code, with a search for lower electronic states, 6 runs (2 to 5 atoms): 9 to 17 s each on 8 vCPUs (AMD EPYC).", "HSE06-D3(BJ) single point of a molecule in our DFT code, with a search for lower electronic states, 3 runs (2 to 4 atoms): 19 to 23 s each on 8 vCPUs (AMD EPYC).", "ωB97M-V single point of a molecule in our DFT code, with a search for lower electronic states, 3 runs (2 to 4 atoms): 58 to 66 s each on 8 vCPUs (AMD EPYC).", "HSE06-D3(BJ) single point in our DFT code, with a search for lower electronic states (122 atoms): 34 s on one H100.", "ωB97M-V single point in our DFT code, with a search for lower electronic states (122 atoms): 114 s on one H100.", "HSE06-D3(BJ) single point of a molecule in our DFT code, with a search for lower electronic states, 4 runs (4 to 8 atoms): 8 to 11 s each on one H200.", "ωB97M-V single point of a molecule in our DFT code, with a search for lower electronic states, 3 runs (4 to 8 atoms): 11 to 17 s each on one H200.", "r²SCAN+rVV10 single point of a molecule in our DFT code, with a search for lower electronic states (8 atoms): 40 s on 16 vCPUs (Intel Xeon).", "rev-vdW-DF2 single point of a molecule in our DFT code, with a search for lower electronic states (8 atoms): 19 s on 16 vCPUs (AMD EPYC).", "RPBE single point of a molecule in our DFT code, with a search for lower electronic states (8 atoms): 10 s on 16 vCPUs (AMD EPYC).", "ωB97M-V single point of a molecule in our DFT code, with a search for lower electronic states (5 atoms): 17 s on one H100."]}